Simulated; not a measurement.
{"formula": "HfNiCu4", "space_group": "F-43m", "property": "optical response and colour of a metal", "method": {"name": "r²SCAN", "program": "dft", "known_error": "In our tests on 21 metals, its reflectance near 633 nm missed the measured one by 4 percentage points in the median, but by 19 to 28 in copper, TiN and AuAl₂, and in an earlier test by 38 in VN."}, "notes": ["The spectrum is that of independent particles, without local fields or spin–orbit coupling. The free electrons' damping isn't calculated, but taken as 0.1 eV. The transitions between bands are smeared by 0.1 eV, and their lifetimes, which would smooth peaks and dips, are left out.", "A reflectance is a flat surface's at normal incidence, and the colour is that of its mirror reflection in daylight. They and ε are means over polarisations. The film is free-standing and has that mean ε, and the sunlight is AM1.5G. The sphere is far smaller than the wavelength, and a value for a range is a mean over photon energy. The dip is the lowest clear local minimum from 390 to 750 nm, and its place is only rough.", "r²SCAN puts the filled d bands of Cu too high, so any transitions from them begin too low, in a true metal by some tenths of an eV.", "The lowest plasmon is taken as the first energy at which ε₁ rises through zero with an ε₂ under 2, or under 5 if that zero is sharp. The strongest peak of energy loss can lie far higher. Over 8 eV ε₁ often grazes zero, so the plasmon can be many eV wide, and another zero could have counted. Its energy hasn't been tested against measurement."], "values": {"unscreened_plasma_energy_of_free_electrons_eV": 2.99, "lowest_plasmon_eV": 8.89, "interband_onset_eV": null, "reflectance_percent": {"450 nm": 41, "550 nm": 64, "633 nm": 63, "650 nm": 61}, "permittivity_at_633_nm": {"ε1": -2.5, "ε2": 35}, "dip_in_reflectance": {"wavelength_nm": 460, "reflectance_percent": 37}, "interband_ε2": {"0.5 eV": 108, "0.75 eV": 66, "1 eV": 33, "1.25 eV": 12, "1.5 eV": 21, "2 eV": 33, "3 eV": 18, "5 eV": 7.0}, "plasmonic_quality_−ε1/ε2_at_633_nm": 0.07, "colour_CIELAB": {"L*": 83, "a*": -5, "b*": 18, "C*": 19}, "sunlight_absorbed_by_an_opaque_piece_percent": 39, "daylight_through_a_10_nm_film_percent": 21, "absorption_of_a_small_sphere_in_water_um2_per_um3": {"400 to 700 nm": 14, "700 to 1350 nm": 5.8}, "mean_interband_ε2_from_800_to_2500_nm": 42}, "structure": {"cell": {"a": 6.745}, "sites": [["Hf", "4a", 0, 0, 0], ["Ni", "4c", 0.25, 0.25, 0.25], ["Cu", "16e", 0.6242, 0.6242, 0.6242]], "relaxed_in": "r²SCAN", "starting_structure": "a calculated one from the Alexandria database"}, "ground_state": {"method": "r²SCAN", "program": "dft", "energy_above_hull_meV_per_atom": 42, "magnetic_order": "none"}, "notes_on_the_results": {"notes": ["The mean ε₁ first rises through zero at 1.33 eV, but with an ε₂ of 13 that is too damped to count as a plasmon. The lowest zero that is sharp, or has little loss, is the plasmon at 8.89 eV.", "Up to 8 eV, the mean ε₂ of the transitions between bands has local peaks of 35 at 1.9 eV, 19 at 3.1 eV and 6.5 at 6.4 eV. It is already over 1 at 0.3 eV, the lowest energy that is looked at, so no onset is given. A clear window, in which it stays under 1 just above the plasmon, is looked for only where the plasmon lies under 5 eV.", "Between 0.5 and 5 eV, a small sphere of it in water absorbs with its most prominent peak at 2.60 eV, where its cross-section for each volume is 28 μm² per μm³ and ε is −1.4 + 9.3i. By 5 eV that cross-section has risen further, to 76. The sphere's plasmon needs ε₁ near −3.5 and a small ε₂."]}, "run_times": {"this_property": ["r²SCAN single point with independent-particle optics (6 atoms, 9×9×9 k-mesh, 96 bands, k·p interpolation between the k-points): 33 s on 4 vCPUs (AMD EPYC)."]}}